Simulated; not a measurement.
{"formula": "Y6Ge2PS3", "space_group": "C2/m", "property": "relaxed structure and formation energy", "method": {"name": "r²SCAN", "program": "dft", "known_error": "On compounds other than oxides and halides in our tests, it missed measured formation enthalpies by 0.06 eV per atom and volumes by 1.6% on average. Its competing phases and elements may have used any of our builds. Put on one zero, their energies agreed within 0.13 meV per atom in nine of ten, but about one magnetic run in fifty ended in another state."}, "notes": ["A learned potential took the relaxation's first steps, and DFT finished it. No distortion of lower symmetry was looked for, except any that an order of spins or orbitals brings, so the crystal may be unstable against one.", "The hull is built from a list of measured and predicted phases of these elements, in the same method. Most of those were relaxed by a learned potential and then loosely by DFT, which in a few left the potential's cell as it was.", "In our tests the cohesive energies of 22 transition metals missed by 0.4 eV per atom on average, and a compound carries its elements' errors in proportion.", "The states at the Fermi level are averaged over about 0.1 eV.", "A label such as Y1 counts that element's sites, in the structure's order.", "Our list of phases has no other structure of this formula, so none was compared."], "structure": {"cell": {"a": 17.552, "b": 4.032, "c": 8.051, "beta": 103.16}, "sites": [["Y", "4i", 0.1646, 0, 0.0852], ["Y", "4i", 0.1669, 0, 0.581], ["Y", "4i", 0.4981, 0, 0.7555], ["Ge", "4i", 0.3337, 0, 0.6682], ["P", "2a", 0, 0, 0], ["S", "2c", 0, 0, 0.5], ["S", "4i", 0.3347, 0, 0.1659]], "relaxed_in": "r²SCAN", "before_relaxation": {"source": "a calculated one from the Alexandria database", "space_group": "C2/m", "cell": {"a": 17.556, "b": 4.035, "c": 8.061, "beta": 103.08}, "sites": [["Y", "4i", 0.1644, 0, 0.0835], ["Y", "4i", 0.1662, 0, 0.5823], ["Y", "4i", 0.4986, 0, 0.7557], ["Ge", "4i", 0.3334, 0, 0.6678], ["P", "2a", 0, 0, 0], ["S", "2c", 0, 0, 0.5], ["S", "4i", 0.3346, 0, 0.1659]]}}, "values": {"formation_energy_eV_per_atom": -1.855, "energy_above_hull_meV_per_atom": 15, "cohesive_energy_eV_per_atom": 5.58, "band_gap_eV": 0.0, "states_at_fermi_level_per_eV_per_atom": 0.18, "unenhanced_sommerfeld_coefficient_mJ_per_K2_per_mol_of_atoms": 0.42, "density_g_per_cm3": 4.82, "volume_Å3_per_atom": 23.12, "magnetic_order": "none", "dimensions_of_bonding": 3, "is_polar": false, "nearest_neighbours_Å": {"Y–Ge": 2.81, "Y–P": 2.81, "Y–S": 2.85}, "neighbours": {"Y1": "1 P at 2.81 Å, 2 Ge at 2.83 Å and 3 S (2 at 2.86 and 1 at 2.91 Å) [YPS₃, with angles of 89, 90 and 179°]", "Y2": "3 Ge (2 at 2.84 and 1 at 2.85 Å) and 3 S (1 at 2.85 and 2 at 2.87 Å)", "Y3": "1 Ge at 2.81 Å, 2 P at 2.81 Å and 3 S (1 at 2.86 and 2 at 2.89 Å)", "Ge": "6 Y at 2.81 to 2.85 Å [octahedron]", "P": "6 Y at 2.81 Å [PY₆ octahedron]", "S1 and S2": "6 Y at 2.85 to 2.91 Å [SY₆ octahedron]"}, "shortest_distances_of_other_pairs_Å": {"Y–Y": 3.92}, "lowest_mixture_of_other_formulas": [{"formula": "Y2GeS", "space_group": "I4_1/amd", "share_of_atoms": 0.5, "formation_energy_eV_per_atom": -1.729, "structure_is_from": "Alexandria"}, {"formula": "Y3GeS2", "space_group": "Immm", "share_of_atoms": 0.25, "formation_energy_eV_per_atom": -1.944, "structure_is_by_analogy": true}, {"formula": "Y3P2S", "space_group": "Immm", "share_of_atoms": 0.25, "formation_energy_eV_per_atom": -2.08, "structure_is_from": "OQMD"}], "energy_above_that_mixture_meV_per_atom": 15}, "notes_on_the_results": {"notes": ["Through its 1 P and 3 S, Y1 shares edges with 5 Y, and corners with 10 Y (Y–P/S–Y 89 to 180°). Through its 3 S, Y2 shares edges with 3 Y, and corners with 9 Y (Y–S–Y 89 to 180°). Through its 2 P and 3 S, Y3 shares edges with 8 Y, and corners with 9 Y (Y–P/S–Y 89 to 180°). That count leaves out Ge.", "The formation energy is relative to hcp Y (ferromagnetic in r²SCAN, unlike the real metal; the moments lower that metal by about 40 meV per Y atom), diamond Ge, black P (measured enthalpies usually start from red P or else from white P, which lies higher) and orthorhombic S₈.", "No lower state came from starting with parallel spins."]}, "run_times": {"relaxation_and_ground_state": ["The learned potential PET-MAD, first guess at the structure, which DFT may not use (12 atoms): 9 s on 4 vCPUs (Intel Xeon).", "r²SCAN single point, 2 runs (12 atoms): 8 s (135 k-points, light settings) and 18 s (36 k-points, spin-polarised) on 4 vCPUs (AMD EPYC).", "r²SCAN single point, 3 runs (12 atoms): from 8 s (135 k-points, spin-polarised, light settings) to 11 s (288 k-points) on 16 vCPUs (AMD EPYC), summing to 28 s.", "r²SCAN relaxation (12 atoms, 162 k-points, 5 steps): 14 s on 16 vCPUs (AMD EPYC).", "r²SCAN single point with band energies (12 atoms, 200 k-points, bands at 239 k-points): 15 s on 16 vCPUs (AMD EPYC).", "Together these used 18 vCPU-minutes."]}}